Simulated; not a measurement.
{"film": "Ir", "face": "Ir(111)", "precursor": "Ir(Me-amd)(CO)2", "co_reactants": ["CH3CH2I", "H2"], "abbreviations": {"HMe-amd": "N,N'-dimethylacetamidine, C4H10N2", "Me-amd": "N,N'-dimethylacetamidinate, C4H9N2"}, "about": "A calculated cycle of thermal atomic layer deposition (ALD), in growth on one face of the film itself, so it says nothing of nucleation on another material. Its values are calculated, and use a measurement only where they say so. The precursor and the process may never have been tried, and volatility wasn't calculated. * marks an adsorbed species, (g) a gas and (s) a solid. Formulas show which atoms are joined, and no multiple bonds.", "caveat": "In rev-vdW-DF2's tests of this slab with Cl, CO and an adatom, a finer k-mesh than the energies' moved an energy of adsorption by up to 0.02 eV (1.0%), a wider cell (where the site was the same) by 0.05 eV (2.3%), and more held layers by 0.06 eV (2.9%), where the percentages are of those energies' mean size.", "series": ["Thermal ALD on Ir(111) with CH3CH2I and then H2, in which the metal's precursor changes", "Thermal ALD on Ir(111) from Ir(Me-amd)(CO)2, in which the co-reactant changes", "Thermal ALD from Ir(Me-amd)(CO)2 and CH3CH2I and then H2, in which the film or its face changes"], "conditions": "Ir(Me-amd)(CO)2 at 10 Pa for 2 s, then CH3CH2I at 100 Pa for 10 s, then H2 at 100 Pa for 10 s, each followed by 5 s in vacuum.", "method": {"slab": "The slab was cut from the crystal at rev-vdW-DF2's lattice (a = 3.859 Å), and is 11.1 Å thick, with its lowest 67% of atoms held.", "dft": "Plane-wave PAW DFT in our DFT code. Each adsorbed fragment and each step was calculated alone on a slab about 11 to 14 Å wide. Learned potentials proposed poses and paths, and rev-vdW-DF2 gave the structures and the adsorbates' harmonic vibrations. r²SCAN+rVV10, optB88-vdW and RPBE are single points on those. optB88-vdW is close kin to rev-vdW-DF2, so their agreement shows little. RPBE has no dispersion, and can leave a molecule unbound on those structures, which acts as a false barrier to its landing, so its kinetics means little for bulky precursors.", "network": "The steps were listed by rule: the loss of each ligand, the scissions of small fragments, chosen transfers of H and of ligands, and the ways to volatile products. A step outside that list may be faster. A metal complex or silane that any of our cycles doses is taken only in the pose in which it lands, even where a step makes it on the face. Some have a form that is lower by 0.2 to about 2 eV, so such a step can be far too slow. A larger ligand breaks down only by the one or two routes that a rough search with the learned potential PET-MAD found easiest, and takes H in one order. That choice matters: for one Ru precursor, adding other cycles' carbon fragments cut the growth 7 to 600 times, and the precursor's own deposition thousands of times.", "rates": "Harmonic transition-state theory, on the adsorbates' own modes less a saddle's lowest, with those under 50 cm⁻¹ raised to that, and ideal gases with their full entropy. There's no tunnelling, and equivalent paths count once. Diffusion and a molecule's landing in its adsorbed state are assumed to have no barrier. An atom joins or leaves a solid, with no barrier, as a bare adatom. On a flat face a lone one usually lies well above the solid, so the last ligand may leave more easily at a real step or island. A metal atom can also do so with one of the face's O, as at a kink, and in a further run with one halogen. Either can give etching, which may or may not be real. Where DFT's layers of a compound film's own elements, or of Al or Zn, gather into islands, atoms also pass straight between those and the solids, which can speed etching as well as growth, though a step's values are a lone adatom's. Other atoms first have to leave theirs.", "simulation": "Our own mean-field rate equations, with 15 sites a nm² and nothing fitted to measurements, ran from the clean face for up to 100 cycles. Residues can go on building up for thousands, so even a growth that isn't marked as still changing may later fall, or stop. By-products never return, one with a metal, Si or B but no C or H leaves no faster than its vapour pressure in that functional allows (where it isn't also a reactant, and the calculated solids and 100 Pa of O2 can make it up; RPBE's is often many powers of ten above the others', and can give false etching), and the face keeps its structure. In a cycle, residues stay on top and block the face, and a solid that their chemical potentials favour is only noted. The precursor was also run by itself, on the steps that all its cycles on this face share, and once more with its metal's carbides, nitrides, oxides and phosphides free to grow and one atomic layer of the film within reach. Any carbon of its own can also become graphite, with no barrier, in a third such run, and in no other. In those three its own O, and its N except on a nitride, are crowded as its other fragments are. No other solid has a surface of its own, so the model can miss the growth of an oxide that ends a real window. The cycles ended sooner only where they repeated exactly, or were very slow to integrate. Any others are marked as still changing if their deposit varied by over 5% plus 0.005 atoms a nm² in the last 30, unless they swing. A swing's mean can depend on the time steps. Bare foreign adatoms that are under 1e-20 a site name no solid, unless the face also holds islands of them, or bare carbon chains.", "crowding": "A fragment's binding weakens as in DFT's layers of it, or of one with the same two or more atoms other than H, and steeply beyond the densest, which a small cell can make too sharp for a large ligand. Any other, and NH3, is raised by the layer's spreading pressure times its van der Waals footprint, and if it's volatile by at most its binding. Any attraction in DFT's layers is left out, unless single atoms gather into islands. A gas with a calculated vapour pressure counts as volatile above 1e-4 Pa, a sharp switch that can itself start or stop the growth. Only this cycle's own layers lend their curves, so another cycle on this face may crowd the same fragment differently. A molecule that may lie on top of the layer takes almost no room, so one that evaporates slowly can pile up past a layer. A metal complex's saddle is raised as its reactants are, and any other by the mean of its two sides. There are no hydrogen bonds between unlike species, so NH3 and H2O are hindered too much. In 5678 of our rev-vdW-DF2 calculations of a fragment or a saddle in a layer of another, made after this rule was chosen, the mean rise was 0.52 eV, and 0.80 eV by this rule, whose mean error was 0.50 eV (77% of the rises' mean size). 40% of those layers were of O, CO, Cl or F, and 75% on pure metals. A full layer can jam, since a step's products need their whole size in it, which can give a false lack of growth. Growth can be very sensitive to those sizes: making one residue 7% smaller cut one cycle's a hundredfold, and giving fragments that differ only in H their own sizes, in place of one, moved some onsets by over 200 K, in several functionals alike. The model also assumes that H crowds only H, that bare metal atoms crowd only each other, that a co-reactant's own O, N, halogen, Si, B, Al or Zn species crowd only each other (but for O beside a halide or oxide precursor), and that all the rest crowd each other. In DFT's layers those groups do crowd each other. The assumption stands in for a real layer's defects and for reactions on top of it, so the groups' amounts can add up to more than a real face holds. One further run has a single group. Where a layer was calculated in two cells, and its lone fragment binds more strongly in the wider one than in the narrower, that gain is left out, as is any smaller repulsion."}, "checks_against_measurements": ["This model missed our pass mark against published processes (70% of each outcome right, and temperatures within 50 K, better than guessing their median and 75% in order). So did an earlier version, whose cases guided its changes. It ran at its own doses, on flat faces, and is fitted to no case, but wasn't built blind to any. Growth counted, self-limited or not, at any temperature that the paper tried, unless one foreign solid stayed favoured. The figures are rev-vdW-DF2's. Its new cases are too few for a pass. Of 6 processes that grew the metal, it grew it in 3, but all of those are just old cases with one more dose. In 6 that grew an oxide or a nitride, it grew no metal, but nothing else either. For 7 precursors, its temperatures of decomposition were a mean 219 K from the published ones (42% of the absolute temperature; +162 K with its sign), or 120 K (23%; +40 K) if their carbon can become graphite, against 85 K for guessing their median. Many of the published ones are only upper bounds, and one is disputed. On the old cases, which are no test of the changes, it grew the metal in 19 of the 24 that did (RPBE in 4, and rev-vdW-DF2 in 2 if every adsorbate crowds every other), and wrongly in 3 of the 11 that didn't. It was off by 78 K (16%; +58 K) in 18 lowest reported temperatures of growth, against 47 K for guessing, and by 267 K (50%; +255 K) in 8 of decomposition, or 126 K (24%; +37 K) with graphite, against 86 K. Temperatures outside 50 to 650 °C count as those ends, and without graphite 9 of the 15 precursors didn't decompose below 650 °C. Most of the processes that grew the metal burn the ligands of Ru, Rh or Ir, and none confirms the model's growth from a chloride, or of a silicide or an aluminide.", "Against the tabulated enthalpies of 26 whole reactions of 12 precursors (halides, carbonyls and RuO₄), for each molecule of precursor, the mean absolute error was 1.57 eV (47% of the mean size) in rev-vdW-DF2, 1.59 (47%) in r²SCAN+rVV10, 1.94 (57%) in optB88-vdW and 1.76 (52%) in RPBE. Every one was too far uphill in every method, so the methods' spread doesn't show this error. VASP repeated three of them in all but RPBE, and was a further 0.05 to 0.36 eV uphill (2% to 13% of the error). In rev-vdW-DF2, 93 differences between them of over 0.3 eV (5.1 on average) were 15% off, and 95% had the right sign. So rev-vdW-DF2 missed our pass mark (0.5 eV and 15%). For 3 that burn two precursors' ligands, the mean absolute error was 5.53 eV (8.9% of the mean size) in rev-vdW-DF2, 4.46 (7.1%) in r²SCAN+rVV10, 5.67 (9.1%) in optB88-vdW and 4.88 (7.8%) in RPBE. So rev-vdW-DF2 missed our pass mark (the same).", "Against 15 barriers of small molecules on Ru, Rh, Ir and NiAl, derived from measurements (three are those of functionals that match molecular beams, one of them RPBE), the mean absolute error was 0.41 eV (46% of the mean size) in rev-vdW-DF2, 0.50 (55%) in r²SCAN+rVV10, 0.35 (39%) in optB88-vdW and 0.16 (18%) in RPBE. On average rev-vdW-DF2 put the 7 from the gas 0.56 eV (77%) too low, the 5 splittings on the surface 0.29 eV (31%) too low and the 3 recombinations 0.28 eV (22%) too high. In rev-vdW-DF2, 29 differences between them of over 0.2 eV (0.87 on average) were 58% off, and 86% had the right sign. So rev-vdW-DF2 missed our pass mark (0.2 eV and 25%, with differences under 50% off and 85% right in sign). RPBE met it. Trends between faces are barely tested. No measured case had a halogen, a precursor or a large ligand, or was on Mo or a silicide.", "Against 9 binding energies of H, O and small molecules on Ru, Rh and Ir, derived from measurements, the mean absolute error was 0.33 eV (29% of the mean size) in rev-vdW-DF2, 0.49 (43%) in r²SCAN+rVV10, 0.33 (29%) in optB88-vdW and 0.29 (25%) in RPBE. In rev-vdW-DF2, all of them were too strong. RPBE's error is mostly that of NH₃ and two alkanes, which it binds too weakly or not at all. In rev-vdW-DF2, 7 differences between them of over 0.2 eV (0.61 on average) were 25% off, and 100% had the right sign. So rev-vdW-DF2 missed our pass mark (0.2 eV and 25%, with differences under 50% off and 85% right in sign). Trends between faces are barely tested. No measured case had a halogen, a precursor or a large ligand, or was on Mo or a compound."], "this_network": {"fragments": 93, "steps": {"with a saddle": 138, "with no saddle on their lowest proposed path": 1, "with an estimated top": 1, "dropped, since a fragment of theirs falls apart by itself": 4}, "layers": 18}, "how_steps_are_given": "Each functional's list is the reaction energy and the barrier (electronic, in eV), and log10 of the rate constant per second at 200, 300 and 400 °C. All are for the bare face, and count from reactants that lie apart, so crowding changes them. A rate is the constant times each reactant's coverage, and a landing's is for one site at its dose's pressure. The bonds and the prefactor are rev-vdW-DF2's, and the prefactor goes with the electronic barrier at 300 °C. The lists of fastest steps rank only scissions, chosen transfers and desorption, and not additions or most other reverse steps, which may be faster.", "cycle": {"simulation": "rev-vdW-DF2's at 250 °C", "outcome": "growth, with solid C favoured; the deposit rises steeply with a longer dose of Ir(Me-amd)(CO)2, to several layers", "its last cycle's balance for each Ir atom, to two figures, without traces but with side reactions, which an endless supply of gas can make huge": "Ir(Me-amd)(CO)2(g) + 55 CH3CH2I(g) → Ir(s) + 0.38 CH3NC(CH3)NCH2(g) + 0.62 CH3CN(g) + 55 C2H4(g) + 0.6 HCN(g) + 2 CO(g) + 26 H2(g) + 26 I2(g) + 0.92 CH4(g) + 3.1 HI(g)", "doubt": "For its gases to leave at 250 °C, the model's crowding has to weaken their binding: I2's by at least 2.2 eV and CH3NC(CH3)NCH2's by at least 1.1 eV. On a real face they may stay, or react in another way.", "route": "One closed route along that cycle's net flows, for one unit of Ir. Others run beside it, so its net reaction needn't be the balance. On balance this route takes up no CH3CH2I and H2.", "net": {"reaction": "Ir(Me-amd)(CO)2(g) → Ir(s) + CH3NC(CH3)NCH2(g) + 2 CO(g) + 1/2 H2(g)", "electronic energy, and free energy at 200, 300 and 400 °C with each gas at 1 bar, in eV": {"rev-vdW-DF2": [2.55, 0.64, 0.3, -0.04], "r²SCAN+rVV10": [2.72, 0.8, 0.46, 0.12], "optB88-vdW": [2.55, 0.63, 0.29, -0.05], "RPBE": [2.53, 0.61, 0.27, -0.07]}, "agreement": "The functionals agree on the sign at 300 °C, where they differ by up to 0.19 eV, or 58% of its mean size.", "by_other_methods": {"about": "Enthalpy at 298 K, partly from measurement. The gases and the solid's free atoms are in each method, in Gaussians, with rev-vdW-DF2's vibrations. The atoms condense by their elements' measured enthalpies of sublimation (CRC Handbook, 2000), and a compound forms from its elements in rev-vdW-DF2. It has no spin–orbit coupling, whose lowering of a heavy atom would put deposition further downhill. No rate or simulation uses it. Against the tabulated enthalpies of 12 reductions of gaseous halides and oxides by H₂, the mean absolute error was 0.46 eV (20% of the mean size) in ωB97M-V, 0.55 (23%) in ωB97M(2) and 0.35 (15%) in CCSD(T). So ωB97M-V missed our pass mark (0.5 eV and 15%). On the 26 reactions by which the slabs' methods were checked, the mean absolute error was 0.72 eV (21% of the mean size) in ωB97M-V, 0.85 (25%) in ωB97M(2) and 0.32 (9.4%) in CCSD(T). On the 3 that burn ligands, the mean absolute error was 1.68 eV (2.7% of the mean size) in ωB97M-V, 1.68 (2.7%) in ωB97M(2) and 0.32 (2.1%) in CCSD(T) (on the 1 that gave a value). No scored case had Rh or Ir.", "enthalpy_at_25_°C_eV": {"CCSD(T)": 2.01, "ωB97M-V": 1.7, "ωB97M(2)": 2.52}}}, "doses": [{"dose": "Ir(Me-amd)(CO)2", "sum": "Ir(Me-amd)(CO)2(g) → Ir(s) + CH3NC(CH3)NCH2(g) + 2 CO(g) + 1/2 H2(g)", "steps": [{"step": "Ir(Me-amd)(CO)2(g) → Ir(Me-amd)(CO)2*", "rev-vdW-DF2": [-3.39, 0.0, 3.6, 3.6, 3.6], "r²SCAN+rVV10": [-3.96, 0.0, 3.6, 3.6, 3.6], "optB88-vdW": [-3.36, 0.0, 3.6, 3.6, 3.6], "RPBE": [-1.46, 0.0, 3.6, 3.6, 3.6]}, {"step": "Ir(Me-amd)(CO)2* → Ir(CH3NC(CH3)NCH2)(CO)2* + H*", "rev-vdW-DF2": [-0.35, 0.47, 6.1, 6.7, 7.1], "r²SCAN+rVV10": [-0.49, 0.4, 6.9, 7.3, 7.6], "optB88-vdW": [-0.21, 0.52, 5.6, 6.3, 6.8], "RPBE": [0.4, 1.27, -2.5, -0.4, 1.1], "bonds_at_the_saddle": "C–H 1.64 Å", "log10_prefactor": 10.8}, {"step": "Ir(CH3NC(CH3)NCH2)(CO)2* → Ir(CO)2* + CH3NC(CH3)NCH2*", "rev-vdW-DF2": [-0.12, 0.28, 9.3, 9.9, 10.2], "r²SCAN+rVV10": [-0.11, 0.29, 9.2, 9.7, 10.1], "optB88-vdW": [-0.2, 0.27, 9.4, 10.0, 10.3], "RPBE": [-0.58, 0.25, 9.6, 10.1, 10.5], "bonds_at_the_saddle": "Ir–C 2.21 Å", "log10_prefactor": 12.3}, {"step": "CH3NC(CH3)NCH2* → CH3NC(CH3)NCH2(g)", "rev-vdW-DF2": [3.32, 3.32, -14.9, -9.0, -4.8], "r²SCAN+rVV10": [3.77, 3.77, -19.8, -13.0, -8.2], "optB88-vdW": [3.23, 3.23, -13.9, -8.1, -4.1], "RPBE": [1.62, 1.62, 3.2, 6.0, 8.0], "log10_prefactor": 20.2}, {"step": "Ir(CO)2* → Ir(CO)* + CO*", "rev-vdW-DF2": [-0.04, 0.29, 9.3, 9.8, 10.2], "r²SCAN+rVV10": [-0.11, 0.22, 10.0, 10.4, 10.7], "optB88-vdW": [-0.03, 0.3, 9.2, 9.7, 10.1], "RPBE": [0.04, 0.43, 7.8, 8.6, 9.2], "bonds_at_the_saddle": "Ir–C 2.98 Å", "log10_prefactor": 12.4}, {"step": "Ir(CO)* → Ir* + CO*", "rev-vdW-DF2": [0.11, 0.48, 7.4, 8.2, 8.8], "r²SCAN+rVV10": [0.08, 0.45, 7.6, 8.4, 9.0], "optB88-vdW": [0.12, 0.52, 6.9, 7.9, 8.5], "RPBE": [0.26, 0.73, 4.7, 6.0, 7.0], "bonds_at_the_saddle": "Ir–C 2.27 Å", "log10_prefactor": 12.4}, {"step": "CO* → CO(g)", "times": "2", "rev-vdW-DF2": [2.18, 2.18, -6.5, -2.7, 0.0], "r²SCAN+rVV10": [2.43, 2.43, -9.2, -4.8, -1.8], "optB88-vdW": [2.13, 2.13, -6.0, -2.3, 0.4], "RPBE": [1.8, 1.8, -2.5, 0.7, 2.9], "log10_prefactor": 16.5}, {"step": "2 H* → H2*", "times": "1/2", "rev-vdW-DF2": [0.96, 1.01, 4.0, 6.0, 7.3], "r²SCAN+rVV10": [1.18, 1.19, 2.2, 4.4, 6.0], "optB88-vdW": [0.88, 0.95, 4.7, 6.5, 7.8], "RPBE": [0.77, 0.93, 4.9, 6.7, 7.9], "bonds_at_the_saddle": "H–H 0.76 Å", "log10_prefactor": 14.9}, {"step": "H2* → H2(g)", "times": "1/2", "rev-vdW-DF2": [0.05, 0.05, 11.1, 11.0, 11.0], "r²SCAN+rVV10": [0.06, 0.06, 11.0, 10.9, 10.9], "optB88-vdW": [0.06, 0.06, 11.0, 10.9, 10.9], "RPBE": [-0.02, 0.0, 11.8, 11.6, 11.5], "log10_prefactor": 11.4}, {"step": "Ir* → Ir(s)", "reaction_energy_eV": {"rev-vdW-DF2": -1.83, "r²SCAN+rVV10": -1.93, "optB88-vdW": -1.73, "RPBE": -1.72}}]}]}, "competing_reactions": {"fastest_steps_of_each_reactant_and_ligand": {"Ir(Me-amd)(CO)2*": [{"step": "Ir(Me-amd)(CO)2* → Ir(Me-amd)(CO)* + CO*", "rev-vdW-DF2": [-0.36, 0.07, 8.9, 9.0, 9.0], "r²SCAN+rVV10": [-0.52, 0.0, 10.0, 9.9, 9.8], "optB88-vdW": [-0.37, 0.14, 8.1, 8.3, 8.4], "RPBE": [0.11, 0.82, 0.9, 2.3, 3.4], "bonds_at_the_saddle": "Ir–C 2.39 Å", "log10_prefactor": 9.5}, {"step": "Ir(Me-amd)(CO)2* → Ir(CO)2* + Me-amd*", "note": "Its top is the highest of several saddles.", "rev-vdW-DF2": [-0.12, 0.31, 7.0, 7.6, 8.0], "r²SCAN+rVV10": [-0.17, 0.24, 7.7, 8.2, 8.5], "optB88-vdW": [-0.16, 0.33, 6.8, 7.4, 7.9], "RPBE": [-0.07, 0.81, 1.7, 3.2, 4.3], "bonds_at_the_saddle": "Ir–N 2.21 Å", "log10_prefactor": 10.3}, {"step": "Ir(Me-amd)(CO)2* → Ir(CH3NC(CH3)NCH2)(CO)2* + H*", "values": "as above"}, {"step": "Ir(Me-amd)(CO)2* → Ir(Me-amd)(CO)2(g)", "rev-vdW-DF2": [3.39, 3.39, -16.7, -10.5, -6.2], "r²SCAN+rVV10": [3.96, 3.96, -22.7, -15.5, -10.4], "optB88-vdW": [3.36, 3.36, -16.3, -10.2, -6.0], "RPBE": [1.46, 1.46, 3.9, 6.5, 8.3], "log10_prefactor": 19.3}], "CH3CH2I*": [{"step": "CH3CH2I* → C2H5* + I*", "note": "In DFT further bonds parted beyond its top.", "rev-vdW-DF2": [-1.28, 0.21, 11.5, 11.7, 11.9], "r²SCAN+rVV10": [-1.45, 0.22, 11.3, 11.6, 11.8], "optB88-vdW": [-1.26, 0.23, 11.2, 11.5, 11.7], "RPBE": [-1.07, 0.28, 10.7, 11.1, 11.3], "bonds_at_the_saddle": "C–I 2.57 Å", "log10_prefactor": 13.5}, {"step": "CH3CH2I* → CH2CH2I* + H*", "note": "In DFT further bonds parted beyond its top.", "rev-vdW-DF2": [-0.15, 0.22, 11.4, 11.6, 11.8], "r²SCAN+rVV10": [-0.26, 0.23, 11.3, 11.6, 11.8], "optB88-vdW": [-0.14, 0.24, 11.2, 11.5, 11.7], "RPBE": [0.1, 0.29, 10.6, 11.0, 11.3], "bonds_at_the_saddle": "C–H 1.19 Å", "log10_prefactor": 13.5}, {"step": "CH3CH2I* → CH3CH2I(g)", "rev-vdW-DF2": [1.17, 1.17, 4.3, 6.4, 7.8], "r²SCAN+rVV10": [1.42, 1.42, 1.7, 4.2, 5.9], "optB88-vdW": [1.13, 1.13, 4.8, 6.7, 8.1], "RPBE": [0.15, 0.15, 13.0, 13.1, 13.1], "log10_prefactor": 16.7}], "H2*": [{"step": "H2* → H2(g)", "values": "as above"}, {"step": "H2* → 2 H*", "rev-vdW-DF2": [-0.96, 0.06, 10.7, 10.8, 10.9], "r²SCAN+rVV10": [-1.18, 0.0, 11.3, 11.3, 11.3], "optB88-vdW": [-0.88, 0.07, 10.6, 10.7, 10.8], "RPBE": [-0.77, 0.16, 9.6, 9.9, 10.1], "bonds_at_the_saddle": "H–H 0.76 Å", "log10_prefactor": 11.3}], "Me-amd*": [{"step": "Me-amd* → CH3NC(CH3)NCH2* + H*", "rev-vdW-DF2": [-0.35, 0.68, 7.0, 8.0, 8.8], "r²SCAN+rVV10": [-0.44, 0.63, 7.5, 8.5, 9.2], "optB88-vdW": [-0.25, 0.82, 5.5, 6.8, 7.7], "RPBE": [-0.11, 0.92, 4.4, 5.9, 7.0], "bonds_at_the_saddle": "C–H 1.41 Å", "log10_prefactor": 14.0}], "CO*": [{"step": "CO* → CO(g)", "values": "as above"}, {"step": "CO* → C* + O*", "rev-vdW-DF2": [1.25, 3.12, -20.5, -14.8, -10.8], "r²SCAN+rVV10": [1.18, 3.24, -21.8, -15.9, -11.8], "optB88-vdW": [1.36, 3.23, -21.7, -15.8, -11.7], "RPBE": [1.66, 3.49, -24.5, -18.1, -13.6], "bonds_at_the_saddle": "C–O 1.82 Å", "log10_prefactor": 12.6}]}, "the_precursor_alone": {"about": "One dose and purge of the precursor on the clean face at 400 °C, in rev-vdW-DF2's simulation.", "gases_given_off_less_taken_up_per_nm2": {"CO(g)": 350, "Ir(Me-amd)(CO)2(g)": -180, "H2(g)": 150, "CH3NC(CH3)NCH2(g)": 140, "HCN(g)": 39, "CH3CN(g)": 38, "C2H2(g)": 16}, "left_on_each_nm2": {"C*": 3.0, "CH*": 1.3, "C2*": 1.0, "CHC*": 0.31}, "one_of_its_routes": "Ir(Me-amd)(CO)2(g) → Ir(s) + CH3NC(CH3)NCH2(g) + 2 CO(g) + 1/2 H2(g)", "steps": [{"step": "Ir(Me-amd)(CO)2(g) → Ir(Me-amd)(CO)2*", "values": "as above"}, {"step": "Ir(Me-amd)(CO)2* → Ir(Me-amd)(CO)* + CO*", "values": "as above"}, {"step": "Ir(Me-amd)(CO)* → Ir(Me-amd)* + CO*", "rev-vdW-DF2": [0.04, 0.57, 8.9, 9.9, 10.7], "r²SCAN+rVV10": [0.1, 0.67, 7.8, 9.1, 10.0], "optB88-vdW": [0.02, 0.54, 9.3, 10.3, 11.0], "RPBE": [-0.7, 0.0, 13.0, 13.1, 13.1], "bonds_at_the_saddle": "Ir–C 2.47 Å", "log10_prefactor": 15.0}, {"step": "Ir(Me-amd)* → Ir* + Me-amd*", "rev-vdW-DF2": [0.26, 0.58, 4.8, 5.9, 6.6], "r²SCAN+rVV10": [0.22, 0.55, 5.0, 6.0, 6.8], "optB88-vdW": [0.27, 0.55, 5.0, 6.0, 6.8], "RPBE": [0.82, 1.25, -2.4, -0.1, 1.6], "bonds_at_the_saddle": "Ir–N 2.60 Å", "log10_prefactor": 10.9}, {"step": "Me-amd* → CH3NC(CH3)NCH2* + H*", "values": "as above"}, {"step": "CH3NC(CH3)NCH2* → CH3NC(CH3)NCH2(g)", "values": "as above"}, {"step": "CO* → CO(g)", "times": "2", "values": "as above"}, {"step": "2 H* → H2*", "times": "1/2", "values": "as above"}, {"step": "H2* → H2(g)", "times": "1/2", "values": "as above"}, {"step": "Ir* → Ir(s)", "values": "as above"}]}, "by_thermodynamics": {"about": "Each reactant's most favourable overall reaction by itself or with the film, whatever its rate, among the calculated solids and this network's gases, by rev-vdW-DF2's free energy at 300 °C.", "Ir(Me-amd)(CO)2": {"reaction": "Ir(Me-amd)(CO)2(g) → Ir(s) + 11/4 C(s) + CO2(g) + N2(g) + 9/4 CH4(g)", "electronic energy, and free energy at 200, 300 and 400 °C with each gas at 1 bar, in eV": {"rev-vdW-DF2": [-2.71, -4.66, -5.02, -5.37], "r²SCAN+rVV10": [-2.84, -4.79, -5.15, -5.5], "optB88-vdW": [-2.67, -4.62, -4.98, -5.33], "RPBE": [-2.54, -4.49, -4.85, -5.2]}, "agreement": "The functionals agree on the sign at 300 °C, where they differ by up to 0.30 eV, or 6% of its mean size."}, "CH3CH2I": {"reaction": "CH3CH2I(g) → C(s) + CH4(g) + HI(g)", "electronic energy, and free energy at 200, 300 and 400 °C with each gas at 1 bar, in eV": {"rev-vdW-DF2": [-0.24, -0.93, -1.03, -1.14], "r²SCAN+rVV10": [-0.23, -0.91, -1.02, -1.12], "optB88-vdW": [-0.24, -0.92, -1.03, -1.14], "RPBE": [-0.18, -0.86, -0.97, -1.08]}, "agreement": "The functionals agree on the sign at 300 °C, where they differ by up to 0.06 eV, or 6% of its mean size."}, "H2": "none"}, "decomposition_in_the_gas": {"method": "Single points in Gaussian bases in our DFT code, on PBE0-D3(BJ) structures, for the single steps that a search with the learned potential OrbMol-v2 found likeliest. Saddles have transition-state theory's rates, and bonds that break without one a ceiling, from rejoining at every collision. The rates are for 10 Pa of the vapour in 100 Pa of N2, and are forward ones alone, so less is lost where the products rejoin. Surfaces, chains and routes of several steps aren't counted, and can be far faster. Against 5 measured rates of silanes' and aluminium alkyls' eliminations at high pressure, the rates were off by a mean factor of 18.1 in ωB97M-V, 19.8 in PBE0-D3(BJ) and 86.0 in r²SCAN-D4. As free-energy barriers, in ωB97M-V, 8 differences between them of over 0.2 eV (0.68 on average) were 29% off, and 100% had the right sign. So ωB97M-V missed our pass mark (tenfold, with differences under 50% off and 85% right in sign). No transition metal's rate was checked, nor the slowing at low pressure. These rates aren't in the simulation.", "Ir(Me-amd)(CO)2": {"fastest_at_400_°C": "Ir(Me-amd)(CO)2 → Ir(Me-amd)(CO) + CO", "log10 of a ceiling on the calculated channels' forward rate per second at 200, 300 and 400 °C": {"ωB97M-V": [-10.6, -5.5, -1.9], "PBE0-D3(BJ)": [-13.8, -8.2, -4.2], "r²SCAN-D4": [-14.9, -9.1, -5.0], "ωB97M(2)": [-12.5, -7.1, -3.3], "CCSD(T)": [-11.4, -6.2, -2.5]}}, "CH3CH2I": {"fastest_at_400_°C": "CH3CH2I → C2H5 + I", "log10 of a ceiling on the calculated channels' forward rate per second at 200, 300 and 400 °C": {"ωB97M-V": [-9.1, -5.1, -2.4], "PBE0-D3(BJ)": [-9.4, -5.3, -2.5], "r²SCAN-D4": [-8.0, -4.2, -1.5], "ωB97M(2)": [-10.2, -6.0, -3.1], "CCSD(T)": [-10.0, -5.8, -3.0]}}, "H2": {"fastest_at_400_°C": "H2 → 2 H", "log10 of a ceiling on the calculated channels' forward rate per second at 200, 300 and 400 °C": {"ωB97M-V": [-39.8, -31.6, -25.8], "PBE0-D3(BJ)": [-38.0, -30.1, -24.5], "r²SCAN-D4": [-39.4, -31.3, -25.6], "ωB97M(2)": [-39.8, -31.6, -25.8], "CCSD(T)": [-40.2, -31.9, -26.1]}}}}, "simulated_growth": {"about": "Simulated every 25 °C. Growth is the metal's atoms a nm² in the last cycle, and counts from 0.15. It's unlimited, as in chemical vapour deposition, if it's over 30 or if a dose of the precursor by itself still deposits over a quarter as much after 200 to 1,900 s of it, on the shared steps, which lack any traps or routes that this cycle's add. That deposit may then still be changing, by tenfold or more. What one reactant deposits otherwise is named at about that share, and etching is a net loss of the metal. Such rates assume an endless supply of gas. Self-limited growth needn't be saturated, since the cycle may clear the residues that stop a reactant by itself. A window is where growth is self-limited, the metal's share of the deposit is within 9 at.% of the film's, the precursor doesn't go on depositing with its residues, and no foreign solid is named. One is named only if it's favoured at the end of every dose (in unlimited growth, of the precursor's), among the elements and the incomplete set of compounds, nearly all binary, that were calculated. The face also has to hold over one atom a nm² of each of its foreign elements, even if only in whole ligands, so a solid may be favoured within a window too. Of several, the one that gains most for each of its atoms is named, though another may be more stable. Wherever growth passed those tests as self-limited, up to five cycles were also run with the precursor's dose 100 times as long, and likewise with that of any co-reactant with Al or Zn. The precursor's part of a deposit is its metal, and that co-reactant's is all the rest. Unless that part was then under 4.5 atoms a nm², or under 7.5 times the usual growth, whole runs followed with the dose 10 and 100 times as long, and one that swings gives its mean. A rise from one length to the next is steep if each usual dose's length adds over 0.15 atoms a nm², and over a quarter of the usual growth. Growth doesn't count as self-limited where that part passes 45 atoms a nm² (80 for the precursor on a metal, with a co-reactant of Si or B, or with one of Al or Zn where the precursor alone deposits under 0.15) with or after a steep rise, even if it then levels off. Where the hundredfold dose gave under 45, but over 13.5 and over 22.5 times the usual growth, a dose 1,000 times as long was run too, which counts only if its own rise is steep. All those runs start from the clean face, which a longer dose can poison sooner, so a rise can be missed. The amounts are given up to 400 °C, and not for the further runs. All four functionals put every checked deposition from a halide, a carbonyl or RuO4 too far uphill, by about half of its enthalpy's mean size, so a lack of growth, or etching, may be false even where they agree.", "doubt": "The precursor's carbon has no sink in the model's main runs, so any that stays shuts the face, and limits the growth by assumption. A lack of deposition by the precursor alone, or a window's upper end, is therefore no sign that it's stable. In the other limit, if its carbon can also become graphite with no barrier, which may be too easy, the precursor alone first goes on depositing at 175 °C in rev-vdW-DF2. Only bare C atoms and chains become graphite, so any other fragments can jam the face, and delay that by over 100 K. Growth counts as self-limited at 200 and 300 °C in rev-vdW-DF2; 525 to 600 °C in RPBE, though it's unlimited at a lower temperature. Only thresholds tell the two apart, so it may still rise in step with the dose. ", "rev-vdW-DF2": {"outcomes": {"50 to 100 °C": "no growth of Ir", "125 to 150 °C": "no growth of Ir, with solid C favoured", "175 °C": "unlimited growth, with solid C favoured", "200 °C": "self-limited growth, with solid C favoured", "225 to 275 °C": "growth, with solid C favoured; the deposit rises steeply with a longer dose of Ir(Me-amd)(CO)2, to several layers", "300 °C": "self-limited growth, with solid C favoured", "325 to 650 °C": "unlimited growth, with solid C favoured"}, "°C": [100, 150, 200, 250, 300, 350, 400], "Ir in a cycle": [0.043, 0.14, 1.2, 5.1, 17, 36, 170], "Ir from the precursor alone, with no sink for its carbon": [0.025, 0.022, 0.056, 0.21, 2.4, 26, 170], "Ir from the precursor alone, if its residues can form solids, and its carbon graphite, with no barrier": [0.025, 0.026, 0.55, 5.0, 35, 300, 1600], "atoms a nm² in a cycle with longer doses of Ir(Me-amd)(CO)2": {"200 °C": {"times as long": [1, 10, 100], "Ir": [1.2, 4.1, 26]}, "225 °C": {"times as long": [1, 10, 100], "Ir": [3.1, 10, 46]}, "250 °C": {"times as long": [1, 10, 100], "Ir": [5.1, 20, 49]}, "275 °C": {"times as long": [1, 10, 100], "Ir": [9.2, 30, 82]}, "300 °C": {"times as long": [1, 10, 100], "Ir": [17, 39, 220]}}, "earlier_cycles_that_did_grow_where_the_last_doesn't,_if_ten_or_more": {"150 °C": 11}, "C left in broken ligands by its first dose": [7.5, 12, 14, 8.9, 11, 11, 7.0], "at_150_°C_where_the_cycles_give_no_growth": {"left_on_each_nm2": {"I*": 6.7, "CHNC(CH3)NC*": 3.4}, "most_limiting_step": "Ir(Me-amd)(CO)2* → Ir(CH3NC(CH3)NCH2)(CO)2* + H*, in the dose and purge of Ir(Me-amd)(CO)2. Its barrier on the bare face is 0.47 eV. Made ten times faster both ways, it raises the growth a few cycles later from 0.14 to 0.46, the most of 22 tried that pile up no residue. Over the last 20 of 200 more cycles the mean growth is 0.42 with that haste, and 0.14 without."}}, "r²SCAN+rVV10": {"outcomes": {"50 to 125 °C": "no growth of Ir", "150 to 175 °C": "self-limited growth", "200 °C": "self-limited growth, with solid C favoured", "225 to 325 °C": "self-limited growth", "350 to 650 °C": "unlimited growth, with solid C favoured"}, "°C": [100, 150, 200, 250, 300, 350, 400], "Ir in a cycle": [0.051, 0.2, 0.43, 3.5, 5.7, 12, 33], "Ir from the precursor alone, with no sink for its carbon": [0.0091, 0.0076, 0.072, 0.11, 0.45, 3.7, 28], "Ir from the precursor alone, if its residues can form solids, and its carbon graphite, with no barrier": [0.0091, 0.008, 0.12, 1.4, 6.5, 52, 450], "atoms a nm² in a cycle with longer doses of Ir(Me-amd)(CO)2": {"200 °C": {"times as long": [1, 10, 100], "Ir": [0.43, 1.1, 4.4]}, "225 °C": {"times as long": [1, 10, 100], "Ir": [1.4, 3.0, 16]}, "250 °C": {"times as long": [1, 10, 100], "Ir": [3.5, 7.4, 28]}, "300 °C": {"times as long": [1, 10, 100], "Ir": [5.7, 14, 49]}, "325 °C": {"times as long": [1, 10, 100], "Ir": [9.0, 19, 110]}}, "C left in broken ligands by its first dose": [8.1, 9.5, 15, 13, 7.8, 12, 8.5], "at_125_°C_where_the_cycles_give_no_growth": {"left_on_each_nm2": {"I*": 6.8, "CHNC(CH3)NC*": 3.3, "H*": 1.7, "CO*": 0.47}}}, "optB88-vdW": {"outcomes": {"50 to 100 °C": "no growth of Ir", "125 °C": "no growth of Ir, with solid C favoured", "150 to 200 °C": "self-limited growth, with solid C favoured", "225 to 275 °C": "growth, with solid C favoured; the deposit rises steeply with a longer dose of Ir(Me-amd)(CO)2, to several layers", "300 to 650 °C": "unlimited growth, with solid C favoured"}, "°C": [100, 150, 200, 250, 300, 350, 400], "Ir in a cycle": [0.083, 0.29, 2.1, 9.5, 53, 140, 400], "Ir from the precursor alone, with no sink for its carbon": [0.03, 0.064, 0.26, 1.4, 19, 120, 400], "Ir from the precursor alone, if its residues can form solids, and its carbon graphite, with no barrier": [0.03, 0.079, 0.9, 8.7, 76, 370, 1100], "atoms a nm² in a cycle with longer doses of Ir(Me-amd)(CO)2": {"175 °C": {"times as long": [1, 10, 100], "Ir": [0.84, 2.5, 8.4]}, "200 °C": {"times as long": [1, 10, 100], "Ir": [2.1, 6.6, 46]}, "225 °C": {"times as long": [1, 10, 100], "Ir": [3.9, 20, 140]}, "250 °C": {"times as long": [1, 10, 100], "Ir": [9.5, 59, 270]}, "275 °C": {"times as long": [1, 10, 100], "Ir": [25, 130, 620]}}, "still_changing_in_the_last_cycle": "125 °C", "earlier_cycles_that_did_grow_where_the_last_doesn't,_if_ten_or_more": {"100 °C": 14, "125 °C": 84}, "C left in broken ligands by its first dose": [7.2, 12, 13, 9.6, 10, 10, 5.7], "at_125_°C_where_the_cycles_give_no_growth": {"left_on_each_nm2": {"I*": 6.8, "CHNC(CH3)NC*": 3.4}, "most_limiting_step": "Ir(Me-amd)(CO)2* → Ir(CH3NC(CH3)NCH2)(CO)2* + H*, in the dose and purge of Ir(Me-amd)(CO)2. Its barrier on the bare face is 0.52 eV. Made ten times faster both ways, it raises the growth a few cycles later from 0.13 to 0.33, the most of 13 tried that pile up no residue. Over the last 20 of 200 more cycles the mean growth is 0.28 with that haste, and 0.11 without."}}, "RPBE": {"outcomes": {"50 °C": "no growth of Ir", "75 to 150 °C": "no growth of Ir, with solid C favoured", "175 to 200 °C": "unlimited growth, with solid C favoured", "225 to 475 °C": "no growth of Ir, with solid C favoured", "500 °C": "unlimited growth, with solid C favoured", "525 °C": "self-limited growth, with solid C favoured", "550 to 600 °C": "self-limited growth", "625 to 650 °C": "growth; the deposit rises steeply with a longer dose of Ir(Me-amd)(CO)2, to several layers"}, "°C": [100, 150, 200, 250, 300, 350, 400], "Ir in a cycle": [0, 0.045, 0.25, 0.042, 0.0064, 0.0054, 0.013], "Ir from the precursor alone, with no sink for its carbon": [0, 0.019, 0.15, 0.12, 0.051, 0.049, 0.048], "Ir from the precursor alone, if its residues can form solids, and its carbon graphite, with no barrier": [0, 0.019, 0.22, 0.42, 1.0, 0.14, 0.14], "earlier_cycles_that_did_grow_where_the_last_doesn't,_if_ten_or_more": {"225 °C": 21}, "C left in broken ligands by its first dose": [0.17, 0.79, 1.4, 1.4, 1.7, 1.2, 0.97], "at_150_°C_where_the_cycles_give_no_growth": {"left_on_each_nm2": {"I*": 3.9, "CO*": 3.0, "CH*": 0.6, "CNH2*": 0.096}, "most_limiting_step": "CO* → CO(g), in the dose and purge of CH3CH2I. Its barrier on the bare face is 1.80 eV. Made ten times faster both ways, it raises the growth a few cycles later from 0.045 to 0.15, the most of 16 tried that pile up no residue. Over the last 20 of 200 more cycles the mean growth is 0.15 with that haste, and 0.044 without."}}, "rev-vdW-DF2, if every adsorbate crowds every other": {"50 to 75 °C": "no growth of Ir", "100 °C": "no growth of Ir, with solid C favoured", "125 to 175 °C": "unlimited growth, with solid C favoured", "200 to 225 °C": "self-limited growth, with solid C favoured", "250 °C": "growth, with solid C favoured; the deposit rises steeply with a longer dose of Ir(Me-amd)(CO)2, to several layers", "275 to 650 °C": "unlimited growth, with solid C favoured"}, "rev-vdW-DF2, if a metal atom can join or leave the film with one halogen, as at a kink": {"50 to 100 °C": "no growth of Ir", "125 to 150 °C": "no growth of Ir, with solid C favoured", "175 °C": "unlimited growth, with solid C favoured", "200 °C": "self-limited growth, with solid C favoured", "225 to 275 °C": "growth, with solid C favoured; the deposit rises steeply with a longer dose of Ir(Me-amd)(CO)2, to several layers", "300 °C": "self-limited growth, with solid C favoured", "325 to 650 °C": "unlimited growth, with solid C favoured"}}, "one_simulated_cycle": {"about": "Cycle 100 of rev-vdW-DF2's simulation at 250 °C, on each nm². Only the largest amounts are given.", "doses": [{"dose": "Ir(Me-amd)(CO)2", "gases_given_off_less_taken_up": {"CO(g)": 10, "H2(g)": 8.4, "Ir(Me-amd)(CO)2(g)": -5.1, "CH3CN(g)": 2.3, "CH3NC(CH3)NCH2(g)": 1.9, "HCN(g)": 0.78}, "left_after_its_purge": {"I*": 4.4, "CH*": 1.1, "CHCNCH*": 1.1, "CN*": 1.1, "CHNC(CH3)NC*": 0.86, "C*": 0.44}}, {"dose": "CH3CH2I", "gases_given_off_less_taken_up": {"CH3CH2I(g)": -280, "C2H4(g)": 280, "H2(g)": 140, "I2(g)": 130, "HI(g)": 14, "CH3CN(g)": 0.78, "HCN(g)": 0.3}, "left_after_its_purge": {"I*": 6.8, "CHCNCH*": 2.9, "CH*": 2.7, "CH2C*": 0.092, "CHNC(CH3)NC*": 0.072}}, {"dose": "H2", "gases_given_off_less_taken_up": {"H2(g)": -11, "CH4(g)": 4.7, "HI(g)": 2.4, "HCN(g)": 2.0, "C2H4(g)": 1.4, "CH3CN(g)": 0.072, "NH3(g)": 0.059}, "left_after_its_purge": {"I*": 4.4, "C*": 0.86, "CH*": 0.78, "CNH*": 0.46, "CN*": 0.32, "N*": 0.13}}]}, "simulated_window_up_to_400_°C": {"rev-vdW-DF2": "none", "r²SCAN+rVV10": "150 to 175 and 225 to 325 °C", "optB88-vdW": "none", "RPBE": "none", "agreement": "The functionals disagree on whether there is one.", "rev-vdW-DF2, if every adsorbate crowds every other": "none", "rev-vdW-DF2, if a metal atom can join or leave the film with one halogen, as at a kink": "none", "what the precursor's own deposition leaves of each window if its carbon can also become graphite with no barrier": {"r²SCAN+rVV10": "150 to 175 and 225 °C"}, "self-limited growth, without the window's other conditions": {"rev-vdW-DF2": "200 and 300 °C", "r²SCAN+rVV10": "150 to 325 °C", "optB88-vdW": "150 to 200 °C", "RPBE": "none"}}}